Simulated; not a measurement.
{"formula": "Na2HP3O9", "space_group": "P-1", "property": "band gap under pressure", "method": {"name": "r²SCAN, from cells of slightly less and more volume with the shape and atoms relaxed, at 0 K", "program": "dft", "known_error": "In our tests of r²SCAN on nine mostly stiff crystals without moments, the gap's dE/d ln V was on average 1.0 eV from the measured one and its dE/dP 7 meV per GPa, though a soft crystal's error per GPa can be many times that."}, "notes": ["The remaining notes are on the crystal's structure and ground state.", "The gap in r²SCAN is typically 20 to 30% too narrow, by our tests."], "values": {"gap_slope_with_pressure_meV_per_GPa": 73.1, "gap_slope_with_log_volume_eV": -2.22, "least_direct_gap_slope_with_log_volume_eV": -2.43, "hydrostatic_bulk_modulus_GPa": 30.3}, "structure": {"cell": {"a": 7.104, "b": 7.755, "c": 7.803, "alpha": 82.01, "beta": 62.78, "gamma": 76.95}, "sites": [["Na", "2i", 0.0148, 0.1444, 0.1458], ["Na", "2i", 0.4918, 0.8391, 0.8497], ["H", "2i", 0.0448, 0.2241, 0.4891], ["P", "2i", 0.2847, 0.2055, 0.6553], ["P", "2i", 0.3087, 0.7939, 0.345], ["P", "2i", 0.3196, 0.4542, 0.8728], ["O", "2i", 0.0986, 0.7774, 0.5244], ["O", "2i", 0.1993, 0.0708, 0.8123], ["O", "2i", 0.227, 0.3981, 0.7363], ["O", "2i", 0.2385, 0.2218, 0.4847], ["O", "2i", 0.2637, 0.3356, 0.0481], ["O", "2i", 0.2693, 0.6491, 0.8796], ["O", "2i", 0.2985, 0.9263, 0.1918], ["O", "2i", 0.4209, 0.6011, 0.2668], ["O", "2i", 0.4544, 0.8344, 0.4352]], "relaxed_in": "r²SCAN", "starting_structure": "a measured one from the Crystallography Open Database"}, "ground_state": {"method": "r²SCAN", "program": "dft", "energy_above_hull_meV_per_atom": 0, "band_gap_eV": 6.14, "magnetic_order": "none"}, "notes_on_the_results": {"notes": ["With 2% less and more volume (steps of 0.02 in ln V), and the shape and atoms relaxed, the pressure changes by +0.65 and −0.57 GPa, which is a bulk modulus of 30.3 GPa. Each 1% of volume changes a by 0.14%, b by 0.38% and c by 0.40%, and the angles too.", "The r²SCAN gap changes by +45 meV when squeezed and by −44 meV when stretched, so dE/d ln V is −2.22 eV and dE/dP is 73.1 meV per GPa.", "The least direct gap changes by +49 meV when squeezed and by −49 meV when stretched, so its dE/d ln V is −2.43 eV and its dE/dP is 80.2 meV per GPa."]}, "run_times": {"this_property": ["r²SCAN relaxation in a fixed cell, 11 runs (30 atoms, 120 k-points): from 27 s (2 steps) to 80 s (8 steps) on 16 vCPUs (AMD EPYC), summing to 9.7 min.", "r²SCAN single point with band energies, 3 runs (30 atoms, 36 k-points): from 15 s (bands at 80 k-points) to 18 s (bands at 77 k-points) on 16 vCPUs (AMD EPYC), summing to 48 s.", "Together these used 2.8 vCPU-hours."]}}